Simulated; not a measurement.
{"formula": "NiF2", "space_group": "P4_2/mnm", "property": "sound speeds, the Debye temperature, and rough estimates of the thermal conductivity", "method": {"name": "Christoffel's equation for sound, starting from the crystal as relaxed in r²SCAN+D3", "program": "dft", "run_in": "r²SCAN+D3", "by_quantity": ["Debye temperature, longitudinal speed of sound, transverse speed of sound: r²SCAN+D3, from the elastic constants"], "in_general": "The elastic constants, from strained cells in the ground state's own method, give the speeds and the Debye temperature. Cahill's model gives the conductivity of a glass, and Slack's formula a rough one for the crystal, with no scattering calculated and the anharmonicity guessed from Poisson's ratio. In our test on 51 measured crystals, with r²SCAN's elastic constants, Slack's was typically off by a factor of 2.6, either way. The ground state's own program gives the stresses. Our own scripts fit the elastic constants to them, and apply the published formulas."}, "values": {"longitudinal_sound_speed_of_a_polycrystal_in_km/s": 6.11, "shear_sound_speed_of_a_polycrystal_in_km/s": 2.86, "Debye_mean_of_the_sound_speeds_in_km/s": 3.12, "highest_sound_speed_in_any_direction_in_km/s": 7.03, "lowest_sound_speed_in_any_direction_in_km/s": 1.42, "acoustic_impedance_of_a_polycrystal_in_MRayl": 29.9, "Debye_temperature_from_the_elastic_constants_in_K": 418, "least_lattice_thermal_conductivity_at_300_K_by_Cahill's_model_in_W/(m_K)": 1.12, "lattice_thermal_conductivity_at_300_K_by_Slack's_formula_in_W/(m_K)": 3.2}, "structure": {"cell": {"a": 4.636, "c": 3.057}, "sites": [["Ni", "2a", 0, 0, 0], ["F", "4f", 0.3027, 0.3027, 0]], "relaxed_in": "r²SCAN+D3", "starting_structure": "a measured one from the Crystallography Open Database"}, "notes_on_the_results": {"notes": ["Sound, from the elastic constants by the DFT code's r²SCAN+D3: in a polycrystal 6.11 km/s lengthwise and 2.86 in shear, from a bulk modulus of 129 GPa, a shear modulus of 40.1 GPa and a density of 4.89 g/cm³. Its acoustic impedance is 29.9 MRayl.", "The three waves' speeds in km/s are 5.46, 4.66 and 3.02 along a; 6.81, 3.02 and 3.02 along c. Over all directions they range from 1.42 to 7.03.", "Debye temperature: 418 K, from a mean speed of 3.12 km/s, which is over the single crystal's directions and weights the slowest waves most.", "Cahill's model gives 1.12 W/(m K) at 300 K for the conductivity that its lattice would have as a glass, which is roughly the least that it could have.", "Slack's formula gives 3.2 W/(m K) at 300 K, for 6 atoms in the primitive cell and a Grüneisen parameter of 2.21, which is only guessed from Poisson's ratio, 0.36. No scattering of phonons was calculated."]}, "run_times": {"this_calculation": ["r²SCAN+D3 relaxation in a fixed cell for the elastic constants, 2 runs (6 atoms, 300 k-points, spin-polarised): 44 s (4 steps) and 56 s (5 steps) on 16 vCPUs (Intel Xeon).", "r²SCAN+D3 relaxation in a fixed cell for the elastic constants, 3 runs (6 atoms, 300 k-points, spin-polarised): from 29 s (1 step) to 55 s (4 steps) on 4 vCPUs (Intel Xeon), summing to 2.2 min.", "Together these used 35 vCPU-minutes."]}}